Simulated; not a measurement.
{"formula": "Cr2CoPt9", "space_group": "P4/mmm", "property": "relaxed structure and formation energy", "method": {"name": "r²SCAN", "program": "our DFT code", "known_error": "On magnetic metals in our tests, it missed measured formation enthalpies by 0.08 eV per atom and volumes by 2% on average. Its competing phases and elements may have used any of our builds. Put on one zero, their energies agreed within 0.13 meV per atom in nine of ten, but about one magnetic run in fifty ended in another state."}, "notes": ["A learned potential took the relaxation's first steps, and DFT finished it. No distortion of lower symmetry was looked for, except any that an order of spins or orbitals brings, so the crystal may be unstable against one.", "The values with spin–orbit coupling rest on a further run, with no atom moved and the spins started along c. All the others leave it out. In our tests on six compounds, our DFT code and VASP differed by 0.01 eV per atom on average in the coupling's effect on the formation energy.", "The hull is built from a list of measured and predicted phases of these elements, in the same method. Most of those were relaxed by a learned potential and then loosely by DFT, which in a few left the potential's cell as it was.", "In our tests the cohesive energies of 22 transition metals missed by 0.4 eV per atom on average, and a compound carries its elements' errors in proportion.", "The states at the Fermi level are averaged over about 0.1 eV.", "A label such as Pt1 counts that element's sites, in the structure's order.", "The formation energy is relative to antiferromagnetic bcc Cr, ferromagnetic fcc Co (lower in r²SCAN than its usual form) and fcc Pt.", "Our list of phases has no other structure of this formula, so none was compared.", "r²SCAN puts the magnetic metals Cr, Fe and Co too low in energy beside many of their compounds, so one that has been made can seem unstable, most of all where that element is among its competing phases. In our tests, the formation energies of CoSb, Co₂P, Zr₂Co, HfCo₂, FeGe, FeSi and Cr₃Si lay about 0.1 to 0.2 eV per atom above measured ones, but those of Pt's alloys with Cr or Fe (CrPt₃, FePt, FePt₃ and Fe₃Pt) lay about as far below.", "r²SCAN can give a metal moments that are too large, or that the real one lacks, and can choose the wrong order."], "structure": {"cell": {"a": 3.897, "c": 11.652}, "sites": [["Cr", "2g", 0, 0, 0.3324], ["Co", "1a", 0, 0, 0], ["Pt", "1c", 0.5, 0.5, 0], ["Pt", "2e", 0, 0.5, 0.5], ["Pt", "2h", 0.5, 0.5, 0.3316], ["Pt", "4i", 0, 0.5, 0.1645]], "relaxed_in": "r²SCAN", "before_relaxation": {"source": "a calculated one from the Alexandria database", "space_group": "P4/mmm", "cell": {"a": 3.903, "c": 11.773}, "sites": [["Cr", "2g", 0, 0, 0.3346], ["Co", "1a", 0, 0, 0], ["Pt", "1c", 0.5, 0.5, 0], ["Pt", "2e", 0, 0.5, 0.5], ["Pt", "2h", 0.5, 0.5, 0.3322], ["Pt", "4i", 0, 0.5, 0.1652]]}}, "values": {"formation_energy_eV_per_atom": -0.266, "energy_above_hull_meV_per_atom": 0, "cohesive_energy_eV_per_atom": 5.5, "band_gap_eV": 0.0, "states_at_fermi_level_per_eV_per_atom": 1.06, "unenhanced_sommerfeld_coefficient_mJ_per_K2_per_mol_of_atoms": 2.51, "density_g_per_cm3": 18.0, "volume_Å3_per_atom": 14.75, "magnetic_order": "antiferromagnetic", "kind_of_order_is_decided_in_this_method": true, "net_moment_μB_per_formula_unit": 0.0, "formation_energy_with_spin_orbit_eV_per_atom": -0.252, "band_gap_with_spin_orbit_eV": 0.0, "states_at_fermi_level_with_spin_orbit_per_eV_per_atom": 1.05, "dimensions_of_bonding": 3, "is_polar": false, "nearest_neighbours_Å": {"Co–Pt": 2.73, "Pt–Pt": 2.73, "Cr–Pt": 2.76}, "neighbours": {"Cr": "12 Pt at 2.76 Å [cuboctahedron]", "Co": "12 Pt (8 at 2.73 and 4 at 2.76 Å) [cuboctahedron]", "Pt1": "8 Pt at 2.73 Å and 4 Co at 2.76 Å [cuboctahedron]", "Pt2": "8 Pt (4 at 2.76 and 4 at 2.77 Å) and 4 Cr at 2.76 Å [cuboctahedron]", "Pt3": "8 Pt (4 at 2.75 and 4 at 2.77 Å) and 4 Cr at 2.76 Å [cuboctahedron]", "Pt4": "2 Co at 2.73 Å, 8 Pt (2 at 2.73, 2 at 2.75 and 4 at 2.76 Å) and 2 Cr at 2.76 Å [cuboctahedron]"}, "shortest_distances_of_other_pairs_Å": {"Cr–Co": 3.87, "Cr–Cr": 3.9, "Co–Co": 3.9}, "lowest_mixture_of_other_formulas": [{"formula": "CrPt3", "space_group": "Pm-3m", "share_of_atoms": 0.667, "formation_energy_eV_per_atom": -0.334, "structure_is_from": "the Materials Project"}, {"formula": "Co2Pt7", "space_group": "Fmmm", "share_of_atoms": 0.25, "formation_energy_eV_per_atom": -0.123, "structure_is_by_analogy": true}, {"formula": "CoPt2", "space_group": "I4/mmm", "share_of_atoms": 0.083, "formation_energy_eV_per_atom": -0.152, "structure_is_from": "Alexandria"}], "energy_above_that_mixture_meV_per_atom": 0}, "run_times": {"relaxation_and_ground_state": ["The learned potential PET-OMat, first guess at the structure, which DFT may not use (12 atoms): 10 s on 4 vCPUs (AMD EPYC).", "Our DFT code, r²SCAN single point, 4 runs (12 atoms, spin-polarised): from 14 s (50 k-points) to 31 s (256 k-points, light settings) on 4 vCPUs (AMD EPYC), summing to 86 s.", "Our DFT code, r²SCAN single point, 12 runs (spin-polarised): from 11 s (12 atoms, 486 k-points) to 34 s (24 atoms, 128 k-points, light settings) on 16 vCPUs (AMD EPYC), summing to 4.8 min.", "Our DFT code, r²SCAN relaxation, 4 runs (spin-polarised): from 18 s (12 atoms, 486 k-points, 4 steps) to 54 s (24 atoms, 243 k-points, 4 steps) on 16 vCPUs (AMD EPYC), summing to 2.1 min.", "Our DFT code, r²SCAN single point with band energies (24 atoms, 243 k-points, bands at 65 k-points, spin-polarised): 56 s on 16 vCPUs (AMD EPYC).", "Our DFT code, r²SCAN single point with density of states (24 atoms, 64 k-points, 512-point k-mesh for the density of states, spin-polarised): 33 s on 16 vCPUs (AMD EPYC).", "Our DFT code, r²SCAN+SOC single point with density of states (24 atoms, 64 k-points, 512-point k-mesh for the density of states): 88 s on 16 vCPUs (AMD EPYC).", "Together these used 2.7 vCPU-hours."]}}